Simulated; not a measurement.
{"formula": "La3Cu2Sn2", "space_group": "Immm", "property": "surface energy and work function", "of": {"face": "(0 1 1)", "termination": "half a plane of La, with Sn at 0.61 Å beneath it as cut"}, "method": {"name": "r²SCAN on a slab", "program": "dft", "known_error": "In our r²SCAN tests on four faces of Fe and Ni, work functions were 0.25 to 1.0 eV too low, and Fe's mean surface energy matched measurement; other magnets' are untested."}, "notes": ["The slab was started in the crystal's magnetic order, and no other was tried at the face.", "The surface stress is rough: in our test on one face of a metal, it went from 0.8 to 1.9 N/m with the mesh and the thickness.", "The cut leaves half of one plane on each side, and a face that ends in a whole plane can have very different values.", "The cut breaks 13.7 La–Sn (3.29 to 3.45 Å), 9.1 La–Cu (3.40 Å), 4.6 Cu–Sn (2.68 Å) and 4.6 La–La (4.12 Å) bonds per nm², for the two new faces together.", "The slab is bare and stoichiometric. A learned potential (PET-OMat) chose its cut and starting positions, from which r²SCAN relaxed it. A reconstruction may have been missed, and no other thickness was tried.", "The values leave out spin–orbit coupling."], "caution": "The crystal's structure or ground state is in some doubt; see the notes after the results.", "values": {"surface_energy_J_per_m2": 1.24, "work_function_eV": 3.3, "tensile_surface_stress_averaged_over_directions_N_per_m": 0.5, "outer_atoms_move_out_from_slab_middle_A": {"La": -0.45}}, "structure": {"cell": {"a": 4.463, "b": 4.538, "c": 19.081}, "sites": [["La", "2a", 0, 0, 0], ["La", "4j", 0.5, 0, 0.3185], ["Cu", "4i", 0, 0, 0.4371], ["Sn", "4j", 0.5, 0, 0.1379]], "relaxed_in": "r²SCAN", "starting_structure": "a calculated one from the Alexandria database", "slab": {"atoms": 42, "thickness_A": 13.2, "surface_cell": {"a": 4.46, "b": 19.61, "gamma": 90.0}}}, "ground_state": {"method": "r²SCAN", "program": "dft", "energy_above_hull_meV_per_atom": 58, "magnetic_order": "ferromagnetic", "kind_of_order_is_decided_in_this_method": false}, "notes_on_the_results": {"notes": ["Another cut of this face gives 1.11 J/m², as the mean of its two sides.", "Another cut of this face gives 1.13 J/m², as the mean of its two sides.", "The remaining notes are on the crystal's structure and ground state.", "DFT often gives a metal weak moments that the real one lacks, so this one's may not be real."]}, "run_times": {"this_property": ["The learned potential PET-OMat, first guess at the structure, which DFT may not use (7 atoms): 12 s on 4 vCPUs (AMD EPYC).", "The learned potential PET-OMat, screening and relaxations of candidate slabs, 3 runs (at most 96 atoms): from 46 s (1 face) to 2.4 min (14 faces) on 16 vCPUs, summing to 4.0 min.", "r²SCAN relaxation in a fixed cell (14 atoms, 72 k-points, spin-polarised, cell with vacuum, 5 steps): 8.1 min on 4 vCPUs (AMD EPYC 7R43).", "r²SCAN single point (14 atoms, 156 k-points, spin-polarised, cell with vacuum): 12 min on 4 vCPUs (AMD EPYC 7R43).", "r²SCAN single point (7 atoms, 1,092 k-points, spin-polarised): 6 s on one H100 GPU.", "r²SCAN relaxation in a fixed cell, 5 runs (spin-polarised, cell with vacuum): from 3.4 min (21 atoms, 32 k-points, 6 steps) to 40 min (42 atoms, 20 k-points, 7 steps) on 16 vCPUs, summing to 78 min.", "r²SCAN single point, 10 runs (spin-polarised): from 79 s (7 atoms, 1,080 k-points) to 26 min (42 atoms, 42 k-points, cell with vacuum) on 16 vCPUs, summing to 76 min.", "Together these used 43 vCPU-hours and 6 s of an H100.", "These runs were for 6 cuts of its faces together."]}}